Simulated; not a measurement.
{"formula": "GaTe", "space_group": "P6_3/mmc", "property": "point defect", "of": {"defect": "I on Te's site"}, "method": {"name": "HSE06 supercell at one k-point, with the atoms held where r²SCAN+rVV10 left them after a search in PBEsol, and corrected for its size", "program": "VASP 6.6.1, with our DFT code for the band gap and the permittivities, and pydefect 0.10.1 for the correction", "known_error": "Twenty donors' levels were 0.13 eV from measured ones on average, but the eight deeper than 0.1 eV were 0.3 off and the worst 1.2."}, "notes": ["Charges from +1 to −1 were calculated, in a supercell of 56 atoms whose images lie 10.8 Å apart. There, at one mean-value k-point, away from Γ, VASP relaxed ten defect structures with PBEsol, and then, with r²SCAN+rVV10, the best at each charge that the defect held. A relaxation stops, often at its first step in the second functional, once it is predicted to gain under 4 meV more in the first or 8 meV in the second, and that gain is counted. One that runs out of steps may have up to 50 meV left. The size correction (after Kumagai and Oba) uses a static permittivity of 7.1 to 11.5 by axis.", "Only the nearest neighbours are listed, so longer bonds may be left out.", "The remaining notes are on the crystal's structure and ground state.", "Without spin–orbit coupling, a narrow gap in r²SCAN+rVV10 of a compound of Sb, Te, Hg or Tl can be too wide as well as too narrow."], "caution": "Some of these results are doubtful; see the notes after them.", "structure": {"cell": {"a": 4.068, "c": 16.986}, "sites": [["Ga", "4f", "1/3", "2/3", 0.1786], ["Te", "4f", "1/3", "2/3", 0.6044]], "relaxed_in": "r²SCAN+rVV10", "starting_structure": "a calculated one from the Materials Project"}, "values": {"host_band_gap_eV": 0.89, "stable_charges": [1, -1], "further_charges_may_be_stable": true, "transition_levels": [{"charges": "+1/-1", "above_valence_band_eV": 0.79, "below_conduction_band_eV": 0.1}]}, "ground_state": {"method": "r²SCAN+rVV10", "program": "our DFT code", "energy_above_hull_meV_per_atom": 0, "magnetic_order": "none"}, "notes_on_the_results": {"notes": ["VASP then ran HSE06 on three of the defect's structures and on the perfect cell, with the atoms held. Those are the states that were stable in r²SCAN or might become so, and the hybrid hasn't tested any other charge. The valence-band top is the perfect cell's highest level, moved by r²SCAN's step from its k-point to the true top, and the gap of 0.9 eV is HSE06's by our DFT code. These values leave out spin–orbit coupling, which narrows the ground state's gap by 0.09 eV.", "As the Fermi level rises through the gap, the defect's charge goes from +1 to −1. (+1/−1) lies 0.79 eV above the valence-band top and 0.10 eV below the conduction-band bottom. It takes more than one electron at once, but there the charge 0 lies 0.06 eV higher by a hydrogen-like estimate, so near that a negative U isn't shown.", "Counting from the valence-band top, the study from r²SCAN+rVV10's energies, in the same gap, has (+1/−1) at 0.69 eV.", "At a charge of +1, it has 3 Ga at 2.83 Å, where Te had 3 Ga at 2.66 Å. At a charge of −1, it has 2 Ga at 2.73 Å, where Te had 3 Ga at 2.66 Å, and one Ga atom has moved 1.7 Å away from the defect's site.", "The level (+1/−1) lies so near the conduction-band bottom that the charge −1 may not be stable."]}, "run_times": {"this_property": ["Our DFT code, r²SCAN single point, 2 runs (8 atoms): 8 s (72 k-points) and 10 s (243 k-points) on 4 vCPUs (AMD EPYC).", "Our DFT code, r²SCAN single point with band energies, 4 runs (8 atoms): from 7 s (98 k-points, bands at 4 k-points) to 18 s (128 k-points, bands at 79 k-points) on 4 vCPUs (AMD EPYC), summing to 44 s.", "Our DFT code, HSE06 single point with band energies (8 atoms, 98 k-points, bands at 1 k-point): 41 s on 16 vCPUs (AMD EPYC).", "Our DFT code, r²SCAN DFPT Γ-point phonons, permittivity and Born charges with their ground state (8 atoms, 128 k-points, 432-point k-mesh for the density and further k-points of its own for the field's response): 47 s on 16 vCPUs (AMD EPYC).", "pydefect, finite-size charge corrections, 11 runs: 2 to 3 s each on 4 vCPUs (Intel Xeon), summing to 24 s.", "Its runs, timed or not, include those on the perfect crystal, and the semilocal search for the defect's structures."]}}